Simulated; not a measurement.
{"formula": "MgGeTe2", "space_group": "R-3m", "property": "self-trapping of a carrier as a small polaron", "of": {"carrier": "electron"}, "method": {"name": "r²SCAN+rVV10 supercell at one k-point, searched from several distortions in PBEsol, with the carrier's self-interaction avoided by taking its energy from an orbital of the distorted, neutral cell and its forces from a run with a twentieth of it", "program": "VASP 6.6.1, with our DFT code for the permittivities", "known_error": "In 34 cases in oxides and halides, of which only three were free holes, it agreed with measurement on whether a carrier traps itself."}, "notes": ["A starting distortion around a single atom was calculated for Ge and Mg, and for no other element.", "The values leave out spin–orbit coupling."], "caution": "The crystal's structure or ground state is in some doubt; see the notes after the results.", "values": {"trapping_energy_eV": 0.0}, "structure": {"cell": {"a": 4.226, "c": 20.531}, "sites": [["Mg", "3a", 0, 0, 0], ["Ge", "3b", 0, 0, 0.5], ["Te", "6c", 0, 0, 0.2508]], "relaxed_in": "r²SCAN+rVV10", "starting_structure": "a calculated one from the Alexandria database"}, "ground_state": {"method": "r²SCAN+rVV10", "program": "our DFT code", "energy_above_hull_meV_per_atom": 80, "magnetic_order": "none"}, "notes_on_the_results": {"notes": ["The supercell has 48 atoms, and its images lie 11.1 Å apart. In that cell, at one mean-value k-point, away from Γ, VASP relaxed three starting distortions with PBEsol, in which none bound the electron, and then the likeliest of them with r²SCAN+rVV10. In r²SCAN+rVV10, at that k-point, the undistorted cell's lowest empty orbital is 57% on Ge, 23% on Mg and 20% on Te, counting only what lies within spheres about the atoms, which would miss much of it if it is s-like.", "No self-trapped electron was found. From the likeliest starting structure it spread too far to count as localised in both functionals, even when the forces that it exerts on the atoms were artificially increased. So the trapping energy is given as 0. A large polaron, wider than the cell, isn't ruled out.", "The remaining notes are on the crystal's structure and ground state.", "In r²SCAN+rVV10, a gap as narrow as this crystal's is often half the real one, or less."]}, "run_times": {"this_property": ["Our DFT code, r²SCAN single point, 2 runs (4 atoms): 5 s (108 k-points) and 5 s (392 k-points) on 4 vCPUs (AMD EPYC).", "Our DFT code, r²SCAN single point with band energies, 4 runs (4 atoms, 242 k-points): from 5 s (bands at 19 k-points) to 9 s (bands at 150 k-points) on 4 vCPUs (AMD EPYC), summing to 28 s.", "Our DFT code, r²SCAN DFPT Γ-point phonons, permittivity and Born charges with their ground state (4 atoms, 196 k-points, 784-point k-mesh for the density and further k-points of its own for the field's response): 92 s on 4 vCPUs (Intel Xeon).", "Our DFT code, r²SCAN DFPT Γ-point phonons with their ground state (4 atoms, 500 k-points): 17 s on 16 vCPUs (Intel Xeon)."]}}